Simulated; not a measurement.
{"formula": "Y2Co5Ga2", "space_group": "R-3m", "property": "relaxed structure and formation energy", "method": {"name": "r²SCAN", "program": "dft", "known_error": "On magnetic metals in our tests, it missed measured formation enthalpies by 0.08 eV per atom and volumes by 2% on average. Its competing phases and elements may have used any of our builds. Put on one zero, their energies agreed within 0.13 meV per atom in nine of ten, but about one magnetic run in fifty ended in another state."}, "notes": ["A learned potential took the relaxation's first steps, and DFT finished it. No distortion of lower symmetry was looked for, except any that an order of spins or orbitals brings, so the crystal may be unstable against one.", "The hull is built from a list of measured and predicted phases of these elements, in the same method. Most of those were relaxed by a learned potential and then loosely by DFT, which in a few left the potential's cell as it was.", "In our tests the cohesive energies of 22 transition metals missed by 0.4 eV per atom on average, and a compound carries its elements' errors in proportion.", "The states at the Fermi level are averaged over about 0.1 eV.", "A label such as Y1 counts that element's sites, in the structure's order.", "The formation energy is relative to hcp Y (ferromagnetic in r²SCAN, unlike the real metal; the moments lower that metal by about 40 meV per Y atom), ferromagnetic fcc Co (lower in r²SCAN than its usual form) and α-Ga.", "Our list of phases has no other structure of this formula, so none was compared.", "r²SCAN puts the magnetic metals Cr, Fe and Co too low in energy beside many of their compounds, so one that has been made can seem unstable, most of all where that element is among its competing phases. In our tests, the formation energies of CoSb, Co₂P, Zr₂Co, HfCo₂, FeGe, FeSi and Cr₃Si lay about 0.1 to 0.2 eV per atom above measured ones, but those of Pt's alloys with Cr or Fe (CrPt₃, FePt, FePt₃ and Fe₃Pt) lay about as far below.", "r²SCAN can give a metal moments that are too large, or that the real one lacks, and can choose the wrong order."], "values": {"formation_energy_eV_per_atom": -0.257, "energy_above_hull_meV_per_atom": 83, "cohesive_energy_eV_per_atom": 4.43, "band_gap_eV": 0.0, "states_at_fermi_level_per_eV_per_atom": 0.6, "unenhanced_sommerfeld_coefficient_mJ_per_K2_per_mol_of_atoms": 1.41, "density_g_per_cm3": 7.51, "volume_Å3_per_atom": 15.03, "magnetic_order": "ferrimagnetic", "kind_of_order_is_decided_in_this_method": true, "net_moment_μB_per_formula_unit": 2.61, "dimensions_of_bonding": 3, "is_polar": false, "nearest_neighbours_Å": {"Co–Co": 2.44, "Co–Ga": 2.44, "Y–Co": 2.88, "Y–Ga": 2.99}, "neighbours": {"Y1": "12 Co (6 at 2.88, 3 at 3.01 and 3 at 3.06 Å) and 4 Y (3 at 3.27 and 1 at 3.45 Å)", "Y2": "6 Ga at 2.99 Å, 12 Co (6 at 3.11 and 6 at 3.38 Å) and 2 Y at 3.44 and 3.45 Å", "Co1": "6 Co at 2.44 Å and 6 Y at 3.06 Å [icosahedron]", "Co2": "4 Ga (2 at 2.44 and 2 at 2.47 Å), 4 Co at 2.58 Å and 4 Y at 3.11 Å [icosahedron]", "Co3": "5 Co (1 at 2.44, 2 at 2.57 and 2 at 2.60 Å), 2 Ga at 2.45 and 2.47 Å and 5 Y (2 at 2.88, 1 at 3.01 and 2 at 3.38 Å) [icosahedron]", "Ga1 and Ga2": "6 Co at 2.44 to 2.47 Å, 3 Ga at 2.98 Å and 3 Y at 2.99 Å"}, "lowest_mixture_of_other_formulas": [{"formula": "Co", "share_of_atoms": 0.556}, {"formula": "YGa", "space_group": "Cmcm", "share_of_atoms": 0.444, "formation_energy_eV_per_atom": -0.764, "structure_is_from": "the Materials Project"}], "energy_above_that_mixture_meV_per_atom": 83}, "structure": {"cell": {"a": 5.169, "c": 35.074}, "sites": [["Y", "6c", 0, 0, 0.3524], ["Y", "6c", 0, 0, 0.4509], ["Co", "3a", 0, 0, 0], ["Co", "9d", 0.5, 0, 0.5], ["Co", "18h", 0.1658, 0.8342, 0.9447], ["Ga", "6c", 0, 0, 0.1116], ["Ga", "6c", 0, 0, 0.2229]], "relaxed_in": "r²SCAN", "before_relaxation": {"source": "a guess, made by putting other elements into another crystal's structure, and relaxing or resizing it with learned potentials", "space_group": "R-3m", "cell": {"a": 5.186, "c": 34.571}, "sites": [["Y", "6c", 0, 0, 0.3528], ["Y", "6c", 0, 0, 0.4529], ["Co", "3a", 0, 0, 0], ["Co", "9d", 0.5, 0, 0.5], ["Co", "18h", 0.1661, 0.8339, 0.9445], ["Ga", "6c", 0, 0, 0.1121], ["Ga", "6c", 0, 0, 0.2218]]}}, "notes_on_the_results": {"notes": ["The relaxed crystal is itself among the listed phases, one built by analogy with a form of Sm₂Co₅Ga₂."]}, "run_times": {"relaxation_and_ground_state": ["The learned potential PET-OMat, first guess at the structure, which DFT may not use (18 atoms): 9 s on 4 vCPUs (AMD EPYC).", "r²SCAN single point, 2 runs (18 atoms): 17 s (242 k-points, light settings) and 24 s (49 k-points, spin-polarised) on 4 vCPUs (AMD EPYC).", "r²SCAN single point, 65 runs (spin-polarised): from 18 s to 13 min (both of those: 18 atoms, 242 k-points, light settings) on 16 vCPUs, summing to 2.1 h.", "r²SCAN relaxation, 3 runs (18 atoms, 196 k-points, spin-polarised): from 30 s (5 steps) to 84 s (7 steps) on 16 vCPUs, summing to 2.5 min.", "r²SCAN single point, with its SCF unconverged, 11 runs (18 atoms, 242 k-points, spin-polarised, light settings): 4.0 to 13 min each on 16 vCPUs (AMD EPYC), summing to 1.8 h.", "r²SCAN single point, 11 runs (18 atoms, 242 k-points, spin-polarised, light settings): 3.0 to 22 min each on 32 vCPUs, summing to 1.8 h.", "r²SCAN single point with band energies (18 atoms, 432 k-points, bands at 88 k-points, spin-polarised): 41 s on 16 vCPUs (AMD EPYC).", "Together these used 121 vCPU-hours."]}}